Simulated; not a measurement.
{"formula": "BaLa2S4", "space_group": "I-42d", "property": "Pockels effect", "method": {"name": "r²SCAN perturbation theory for χ⁽²⁾, the Raman tensors and the Born charges, and r²SCAN+rVV10 finite displacements for the vibrations at Γ, in a clamped cell at 0 K and at low optical frequency", "program": "The DFT code, with our own scripts for combining those by Veithen, Gonze and Ghosez's formula", "known_error": "In our tests on ten bulk crystals with gaps over 1.5 eV in r²SCAN, a main entry was typically 16% from the measured one and 0.6 to 1.3 times it, but three or four times off against films of AlN and GaN, and other entries were rougher."}, "notes": ["r is in Voigt's notation, with x, y and z along a, b and c. Symmetry gives the entries that aren't listed, and all change sign in the inverted crystal.", "Each largest value is over all polarisations of the light and directions of the field. The field's sense, which isn't given, is the one that makes r positive, and its parts' signs follow that.", "A field E changes the refractive index n by −n³rE/2.", "A direction in square brackets is a lattice vector's.", "The remaining notes are on the crystal's structure and ground state.", "The gap in r²SCAN+rVV10 is typically 20 to 30% too narrow, by our tests."], "structure": {"cell": {"a": 8.939, "c": 8.878}, "sites": [["Ba", "4a", 0, 0, 0], ["La", "8d", 0.3734, 0.25, 0.125], ["S", "16e", 0.0774, 0.1692, 0.3119]], "relaxed_in": "r²SCAN+rVV10", "starting_structure": "a calculated one from the Materials Project"}, "values": {"largest_r_pm_per_V": 1.17, "largest_n3r_pm_per_V": 19.5, "largest_n3r_over_the_permittivity_along_the_field_pm_per_V": 0.93, "of_the_largest_r": {"light_polarised": "along [101]", "field": "along b", "electrons_part_pm_per_V": 0.51, "ions_part_pm_per_V": 0.66, "clamped_permittivity_along_the_field": 20.9, "vibrations_that_give_most": [{"frequency_cm-1": 151, "part_pm_per_V": 0.51, "kinetic_energy": "76% on S and 21% on La"}, {"frequency_cm-1": 187, "part_pm_per_V": -0.33, "kinetic_energy": "80% on S and 17% on Ba"}, {"frequency_cm-1": 175, "part_pm_per_V": 0.28, "kinetic_energy": "76% on S and 20% on La"}]}, "r_pm_per_V": {"r41": -1.16, "r63": -0.06}, "electrons_parts_pm_per_V": {"r41": -0.51, "r63": -0.5}, "ions_parts_pm_per_V": {"r41": -0.66, "r63": 0.44}, "refractive_indices_for_light_polarised": {"across c": 2.573, "along c": 2.546}}, "ground_state": {"method": "r²SCAN+rVV10", "program": "dft", "energy_above_hull_meV_per_atom": 0, "magnetic_order": "none"}, "notes_on_the_results": {"notes": ["The electrons' response keeps r²SCAN's own gap, which is about 2.5 eV on its k-mesh, though a mesh can miss the band edges. The cell is clamped, as above its acoustic resonances, so the part that a piezoelectric strain adds is left out.", "The product n³r is largest for about the same light and field as r.", "The ratio of n³r to the clamped permittivity along the field is largest for about the same light and field as r."]}, "run_times": {"this_property": ["r²SCAN DFPT Raman tensors and χ⁽²⁾ with their ground state (14 atoms, 3×3×3 k-mesh, further k-points of its own for the field's response): 2.0 min on 16 vCPUs (Intel Xeon).", "r²SCAN+rVV10 finite-difference Γ-point phonons with their ground state (14 atoms, 45 k-points): 93 s on 16 vCPUs (Intel Xeon).", "r²SCAN DFPT permittivity and Born charges with their ground state (14 atoms, 45 k-points, further k-points of its own for the field's response): 20 s on 16 vCPUs (Intel Xeon).", "Together these used 63 vCPU-minutes."]}}